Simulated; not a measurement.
{"formula": "TiSn3O8", "space_group": "Immm", "property": "point defect", "of": {"defect": "interstitial O"}, "method": {"name": "HSE06 supercell at one k-point, with the atoms relaxed from where r²SCAN left them after a search in PBEsol, and corrected for its size, with r²SCAN's changes of energy in a larger supercell of 252 atoms", "program": "VASP 6.6.1, with our DFT code for the band gap and the permittivities, and pydefect 0.10.1 for the correction", "known_error": "This sort of defect wasn't checked systematically, but donors' levels deeper than 0.1 eV were 0.3 eV from measured ones on average, and anion vacancies' 0.5 eV; those tests had no larger supercell and no relaxation in the hybrid."}, "notes": ["Charges from 0 to −2 were calculated, in a supercell of 96 atoms whose images lie 11.3 Å apart. There, at one mean-value k-point, away from Γ, VASP relaxed 19 defect structures with PBEsol, and then, with r²SCAN, the best at each charge that the defect held. A relaxation stops, often at its first step in the second functional, once it is predicted to gain under 4 meV more in the first or 8 meV in the second, and that gain is counted. One that runs out of steps may have up to 50 meV left. The size correction (after Kumagai and Oba) uses a static permittivity of 19 to 23 by axis.", "Only its likeliest places were calculated, so a lower one may have been missed. Only the nearest neighbours are listed, so longer bonds may be left out.", "In such a compound of Ti, HSE06's gap may be too wide as well as too narrow, and the levels' depths err with it.", "The remaining notes are on the crystal's structure and ground state.", "The gap in r²SCAN is typically 20 to 30% too narrow, by our tests."], "caution": "Some of these results are doubtful; see the notes after them.", "values": {"host_band_gap_eV": 3.78, "stable_charges": [0, -2], "further_charges_may_be_stable": true, "transition_levels": [{"charges": "0/-2", "above_valence_band_eV": 2.76, "below_conduction_band_eV": 1.02}]}, "structure": {"cell": {"a": 6.291, "b": 6.669, "c": 6.681}, "sites": [["Ti", "2a", 0, 0, 0], ["Sn", "2b", 0, 0.5, 0.5], ["Sn", "4f", 0.2492, 0.5, 0], ["O", "4g", 0, 0.2997, 0], ["O", "4h", 0, 0.1964, 0.5], ["O", "8m", 0.2392, 0, 0.1906]], "relaxed_in": "r²SCAN", "starting_structure": "an ordered model of a disordered alloy, made by putting other elements into a structure from the Materials Project or the Crystallography Open Database and relaxing it with the learned potential PET-OMat"}, "ground_state": {"method": "r²SCAN", "program": "our DFT code", "energy_above_hull_meV_per_atom": 28, "magnetic_order": "none"}, "notes_on_the_results": {"notes": ["VASP then relaxed the perfect cell and four of the defect's structures in HSE06, on the same lattice. The perfect cell's atoms moved by up to 0.01 Å, which gained 0.01 eV, and the defect's structures were given the same moves beforehand. The valence-band top is the perfect cell's highest level, moved by r²SCAN's step from its k-point to the true top. The gap of 3.78 eV is HSE06's by our DFT code on r²SCAN's structure, plus the 0.02 eV by which relaxing widened it at the cell's k-point. These values leave out spin–orbit coupling, which hardly changes the ground state's gap.", "With r²SCAN, VASP also relaxed the states that are stable or nearly so in a larger supercell, of 252 atoms whose images lie 14.8 Å apart, and corrected them likewise. That changed their energies by −0.03 eV at 0, −0.02 eV at −1 and −0.08 eV at −2. HSE06 wasn't run in that cell, and its energies at those charges are given the same changes.", "As the Fermi level rises through the gap, the defect's charge goes from 0 to −2. (0/−2) lies 2.76 eV above the valence-band top and 1.02 eV below the conduction-band bottom. It takes more than one electron at once (negative U), and there the charge −1 lies 0.63 eV higher. No positive state was found to be stable in the gap.", "Counting from the valence-band top, the study from r²SCAN's energies, in HSE06's gap of 3.76 eV on r²SCAN's structure, has (0/−2) at 2.69 eV.", "At a charge of −2, it has 3 Sn at 2.00 to 2.08 Å and 3 O at 2.25 to 2.32 Å, and one O atom has moved 0.7 Å away from it. At a charge of 0, it has 1 O at 1.45 Å.", "The defect's own relaxation in HSE06 gained 0.06 eV at 0, 0.15 eV at −1 and 0.08 eV at −2.", "No run was made at a positive charge, since the search stops where PBEsol shows no level of the defect's own for more holes, so such a state isn't ruled out. Not every starting structure settled in the search for a distortion that traps a hole at a charge of −2, so a lower state at a charge of −1 may have been missed."]}, "run_times": {"this_property": ["Our DFT code, r²SCAN single point (12 atoms, 4×4×4 k-mesh): 6 s on 4 vCPUs (Intel Xeon Platinum 8375C).", "Our DFT code, HSE06 single point with band energies (12 atoms, 4×4×4 k-mesh, bands at 1 k-point): 25 s on 16 vCPUs (Intel Xeon).", "Our DFT code, r²SCAN single point with band energies (12 atoms, 5×5×5 k-mesh, bands at 4 k-points): 8 s on 4 vCPUs (Intel Xeon 6975P-C).", "Our DFT code, r²SCAN DFPT Γ-point phonons, permittivity and Born charges with their ground state (12 atoms, 108 k-points, further k-points of its own for the field's response): 29 s on 16 vCPUs (Intel Xeon).", "pydefect, finite-size charge corrections, 25 runs: 2 to 3 s each on 4 vCPUs, summing to 61 s.", "Its runs, timed or not, include those on the perfect crystal, and the semilocal search for the defect's structures."]}}